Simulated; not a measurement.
{"formula": "Gd2Mo3O12", "space_group": "Pba2", "property": "refractive index and optical absorption", "method": {"name": "r²SCAN by independent particles, moved to HSE06's gap, without excitons, local fields, phonons or spin–orbit coupling", "program": "dft", "known_error": "We have no test on magnets, and in our tests on 54 other crystals with direct gaps over 1.2 eV, it missed the refractive index measured below the gap by 3% on average."}, "notes": ["In a magnet one shift for all transitions is crude, and those within an ion's own shell, which colour many such crystals, are missing. r²SCAN misplaces the f levels of Gd, so the transitions from or to them are unreliable.", "The onsets share the error of HSE06's gap. In our tests on 35 oxides of early transition metals to which it gave over 4 eV, HSE06's gap was always wider than the measured one, mostly an edge of absorption, by 1.0 eV on average.", "The remaining notes are on the crystal's structure and ground state.", "A real form can lie above another if it is made at high pressure or temperature. DFT can also misrank two forms, as r²SCAN puts rutile above anatase, and hcp Co above bcc.", "In a wide-gap oxide of Ti, V, Nb, Ta, Mo or W, the gap in r²SCAN is typically 0 to 15% below the measured edge of absorption, by our tests.", "r²SCAN can choose the wrong magnetic order, or give one to a crystal that really has none."], "caution": "The crystal's structure or ground state is in some doubt; see the notes after the results.", "values": {"refractive_index_at_long_wavelengths": 1.92, "electronic_permittivity": 3.7, "refractive_index_at_589_nm": 1.97, "refractive_index_at_589_nm_by_polarisation": {"along a": 1.96, "along b": 1.96, "along c": 1.99}, "birefringence_at_long_wavelengths": 0.034, "birefringence_at_589_nm": 0.038, "abbe_number": 29, "onset_of_direct_absorption_at_1_per_μm_eV": 5.23, "onset_above_band_gap_eV": 0.13, "onset_of_direct_absorption_at_10_per_μm_eV": 5.56, "direct_absorption_at_589_nm_per_μm": 0, "efficiency_of_an_ideal_solar_cell_0.5_μm_thick_by_direct_absorption_percent": 0.0}, "measured": ["Measured: refractive index 1.839 (orthorhombic, single crystal, at 632.8 nm, middle principal value).", "Measured: refractive index 1.848 (orthorhombic, class mm2, single crystal, at 633 nm, in the basal plane, 300 K).", "Measured: refractive index 1.9102 (orthorhombic, single crystal, at 532.1 nm, greatest principal value).", "Measured: refractive index 1.8142 (orthorhombic, single crystal, at 1064.2 nm, least principal value).", "Measured: refractive index 1.8549 (orthorhombic, single crystal, at 532.1 nm, middle principal value)."], "structure": {"cell": {"a": 10.443, "b": 10.404, "c": 10.712}, "sites": [["Gd", "4c", 0.0049, 0.1889, 0], ["Gd", "4c", 0.1886, 0.4924, 0.4744], ["Mo", "4c", 0.0123, 0.2056, 0.3808], ["Mo", "4c", 0.2069, 0.5031, 0.0944], ["Mo", "4c", 0.2426, 0.7419, 0.7376], ["O", "4c", 0.0058, 0.6288, 0.4261], ["O", "4c", 0.0108, 0.1924, 0.2178], ["O", "4c", 0.117, 0.384, 0.0178], ["O", "4c", 0.125, 0.8165, 0.8308], ["O", "4c", 0.1282, 0.9934, 0.0464], ["O", "4c", 0.1121, 0.8859, 0.4461], ["O", "4c", 0.1442, 0.1696, 0.8371], ["O", "4c", 0.1544, 0.6587, 0.057], ["O", "4c", 0.1644, 0.1568, 0.4323], ["O", "4c", 0.1709, 0.623, 0.6439], ["O", "4c", 0.1822, 0.3548, 0.6393], ["O", "4c", 0.1959, 0.4775, 0.2559]], "relaxed_in": "r²SCAN", "starting_structure": "a measured one from the Crystallography Open Database"}, "ground_state": {"method": "r²SCAN", "program": "dft", "energy_above_hull_meV_per_atom": 9, "magnetic_order": "antiferromagnetic", "kind_of_order_is_decided_in_this_method": false}, "notes_on_the_results": {"notes": ["Every transition is moved up by 1.06 eV, which makes the least direct gap 5.11 eV, as in HSE06. That is also its band gap, to within 0.02 eV.", "The transition across r²SCAN's least direct gap, at Γ, is forbidden or nearly so: its Kane energy 2|p|²/m is under 0.01 eV. The first transition at that point whose mean Kane energy is 1 eV or more lies 0.66 eV higher.", "The polarisations' onsets lie close together: their spread, from where one reaches 1 per μm to where all do, is 0.06 eV.", "Up to 12 eV, the mean ε₂, smoothed, has peaks of 7.0 at 6.1 eV and 4.6 at 8.3 eV.", "The remaining notes are on the crystal's structure and ground state.", "The crystal lies 9 meV per atom above another structure of this formula, a measured one (COD 4002087) in space group C2/c.", "The magnetic order is undecided, since the lowest states are too close to rank with confidence."]}, "run_times": {"this_property": ["HSE06 single point with band energies (68 atoms, 4 k-points, bands at 2 k-points, spin-polarised): 3.1 min on 32 vCPUs (AMD EPYC).", "r²SCAN single point with independent-particle optics (68 atoms, 36 k-points, 388 empty bands, spin-polarised): 72 min on 32 vCPUs (AMD EPYC).", "r²SCAN single point with independent-particle optics (68 atoms, 36 k-points, 1 k-point for the optics, 283 empty bands, spin-polarised): 26 min on 16 vCPUs (AMD EPYC).", "Together these used 47 vCPU-hours."]}}